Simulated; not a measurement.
{"formula": "Cr2RuC", "space_group": "R3m", "property": "magnetocrystalline anisotropy and orbital moments", "method": {"name": "r²SCAN with spin–orbit coupling, in the projected form, by second variation, summed by tetrahedra, without the spins' canting", "program": "dft", "known_error": "On 20 ferromagnetic metals in our tests, given their measured structures and orders, it had the measured easy direction for 16 and the anisotropy constant within a factor of two for 10, but another order can reverse its sign. r²SCAN has no unique form for spins that can tilt. On 60 random magnets with small cells, in the DFT code but with smearing, older PAW data and coarser k-meshes, the spin–orbit part in its multicollinear form, which we trust less, differed from the projected form's by a median of 21%, and had the other sign for 6."}, "notes": ["The anisotropy is for 0 K, and includes the dipolar energy. We haven't tested the orbital moments against measurements.", "The remaining notes are on the crystal's structure and ground state.", "r²SCAN puts the magnetic metals Cr, Fe and Co too low in energy beside many of their compounds, so one that has been made can seem unstable, most of all where that element is among its competing phases.", "r²SCAN can give a metal moments that are too large, or that the real one lacks, and can choose the wrong order."], "caution": "Some of these results are doubtful; see the notes after them.", "values": {"anisotropy_constant_MJ_per_m3": 0.12, "anisotropy_energy_meV_per_magnetic_atom": 0.016, "easy_axis": "[1 0.50 −0.36]", "hard_axis": "b", "direction_is_clear_of_the_k_point_error": true, "orbital_moments_μB": {"spins along [1 0.50 −0.36]": {"Cr1": -0.004, "Cr2": -0.002}, "spins along [1 0.50 0.04]": {"Cr1": -0.002, "Cr2": -0.003}}}, "structure": {"cell": {"a": 2.782, "c": 19.197}, "sites": [["Cr", "3a", 0, 0, 0], ["Cr", "3a", 0, 0, 0.2164], ["Ru", "3a", 0, 0, 0.4411], ["C", "3a", 0, 0, 0.6064]], "relaxed_in": "r²SCAN", "starting_structure": "a calculated one from the Alexandria database"}, "ground_state": {"method": "r²SCAN", "program": "dft", "energy_above_hull_meV_per_atom": 70, "magnetic_order": "antiferromagnetic", "kind_of_order_is_decided_in_this_method": false}, "notes_on_the_results": {"notes": ["In the calculated order, spins are opposed in 1/3 of the Cr1–Cr2 pairs at 2.76 Å and in 2/3 of the Cr1–Cr1 pairs at 2.78 Å. An element's sites are numbered as they come in the structure. The real crystal's pattern can be another.", "Spin–orbit coupling is added to the collinear state by second variation. In r²SCAN the spin moments within atomic spheres are Cr1 ±1.24, Cr2 ±0.82 μB.", "The easiest direction is [1 0.50 −0.36]. Spins along [1 0.50 0.04] cost 0.0161 meV per magnetic atom more, and along b, the hardest, 0.0772. The barrier between the first two is K = 0.121 MJ/m³, to within about 0.029 from the k-points and how they are summed. The order has less symmetry than the crystal, and this is for the domain whose spins are reversed by the shortest step along [110] and kept by that along b.", "In meV per magnetic atom, the energy along [1 0.50 0.04] less that along [1 0.50 −0.36] is made of −0.0080 from spin–orbit coupling in second variation with smearing, +0.0056 from removing the smearing and +0.0186 from the dipolar fields between the atoms (without a sample's shape). Half the change in each element's spin–orbit energy is Cr −0.0369, Ru +0.0294, C +0.0002. That splits what two elements cause together equally between them, and would add up to the first part if second order were exact. The shares leave out what removing the smearing adds, so they are at best a rough guide to which element causes the anisotropy.", "Orbital moments are means over a site's atoms, projected on orthogonalised (Löwdin) atomic orbitals, in second variation, and positive where parallel to the atom's spin.", "The elements' parts nearly cancel, so second variation may be far off a self-consistent result.", "The dipolar part is summed over the spin density of the run without spin–orbit coupling. It leaves out each atom's field on itself, taking an atom to be all the points that lie nearest to it. With touching spheres as the atoms, it would be +0.0177 meV per magnetic atom, in place of +0.0186.", "In its projected form, r²SCAN sees the spin density only along the direction that is being tested, so a tilt of the spins away from that direction has no exchange field. Symmetry lets the spins cant when they lie along some of these directions. The projected form leaves out the energy of that canting, which can exceed the whole anisotropy, and reverse its sign.", "The finest k-mesh has 3,456 points. The directions' energies are summed on it by tetrahedra, which have no smearing but converge more slowly with the k-mesh. The density, the spin and orbital moments and the elements' shares have a Gaussian smearing of 0.1 eV. The PAW data and the cutoff, of 528 eV, are the defaults of the DFT code.", "The remaining notes are on the crystal's structure and ground state.", "In its magnetic order, a distortion strains the crystal by up to 0.2% and shifts atoms by up to 0.01 Å, which is averaged out in the structure that is given."]}, "run_times": {"this_property": ["r²SCAN single point (8 atoms, 432 k-points, spin-polarised): 34 s on 4 vCPUs (Intel Xeon).", "NumPy and SciPy, dipolar sum over the spin density: 3 s on 4 vCPUs (Intel Xeon).", "r²SCAN single point with force-theorem magnetic anisotropy, continued from the converged state (8 atoms, 432 k-points, 3,456-point k-mesh for the non-self-consistent bands, spin-polarised): 8.7 min on 4 vCPUs (Intel Xeon).", "Together these used 37 vCPU-minutes."]}}